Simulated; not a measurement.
{"formula": "W3Te4Se2", "space_group": "P3m1", "property": "dielectric response", "method": {"name": "r²SCAN perturbation theory for the field, and r²SCAN+rVV10 finite displacements for the vibrations, at 0 K", "program": "dft", "known_error": "In our tests against measurements, in r²SCAN, electronic permittivities over 5, in transition metals' compounds, were typically 16% too high (12 crystals), and static ones under 20 in those compounds were 13% off (10, mostly measured at room temperature)."}, "notes": ["In our tests on crystals that have gaps under 1.5 eV and no Pb or Bi, the electronic permittivity was up to 40% off.", "The indices and the reflectance, at normal incidence, hold well below the gap and above the vibrations, and the polarisability is by Clausius and Mossotti's relation. A single permittivity is a mean over directions, and the single index and the reflectance follow from the mean electronic permittivity. The principal indices are listed lowest first, and the birefringence is their spread.", "Tensors have x along a and y in the plane of a and b, and a Born tensor is that of the atom at its site's listed position, with a row for each direction of the field. An element's sites are numbered in the structure's order.", "The listed frequencies are harmonic, at Γ and transverse, with each degenerate set given once. Stability away from Γ wasn't calculated.", "The remaining notes are on the crystal's structure and ground state.", "The ground state's two gaps alone don't show whether spin–orbit coupling has inverted the bands.", "With spin–orbit coupling a gap in r²SCAN+rVV10 is usually too narrow, unless the bands are inverted, so it needn't be nearer the real one than the gap without."], "caution": "Some of these results are doubtful; see the notes after them.", "structure": {"cell": {"a": 3.451, "c": 21.485}, "sites": [["W", "1a", 0, 0, 0], ["W", "1a", 0, 0, 0.348], ["W", "1b", "1/3", "2/3", 0.6652], ["Te", "1a", 0, 0, 0.5798], ["Te", "1a", 0, 0, 0.7506], ["Te", "1b", "1/3", "2/3", 0.0853], ["Te", "1b", "1/3", "2/3", 0.9146], ["Se", "1b", "1/3", "2/3", 0.2729], ["Se", "1b", "1/3", "2/3", 0.4232]], "relaxed_in": "r²SCAN+rVV10", "starting_structure": "a calculated one from the Alexandria database"}, "values": {"static_permittivity": 13.6, "electronic_permittivity": 13.1, "ionic_permittivity": 0.51, "refractive_index": 3.62, "principal_refractive_indices": [2.537, 4.051, 4.051], "birefringence": 1.515, "reflectance_below_the_gap": 0.321, "electronic_polarisability_Å3_per_formula_unit": 42.4, "static_permittivity_tensor": [[17.1, 0, 0], [0, 17.1, 0], [0, 0, 6.5]], "electronic_permittivity_tensor": [[16.4, 0, 0], [0, 16.4, 0], [0, 0, 6.43]], "born_charges_e": [{"site": "W1", "mean": -2.01, "tensor": [[-2.6, 0, 0], [0, -2.6, 0], [0, 0, -0.83]]}, {"site": "W2", "mean": -0.84, "tensor": [[-0.93, 0, 0], [0, -0.93, 0], [0, 0, -0.66]]}, {"site": "W3", "mean": -2.02, "tensor": [[-2.61, 0, 0], [0, -2.61, 0], [0, 0, -0.83]]}, {"site": "Te1", "mean": 1.0, "tensor": [[1.3, 0, 0], [0, 1.3, 0], [0, 0, 0.39]]}, {"site": "Te2", "mean": 1.01, "tensor": [[1.31, 0, 0], [0, 1.31, 0], [0, 0, 0.42]]}, {"site": "Te3", "mean": 1.0, "tensor": [[1.29, 0, 0], [0, 1.29, 0], [0, 0, 0.41]]}, {"site": "Te4", "mean": 1.0, "tensor": [[1.3, 0, 0], [0, 1.3, 0], [0, 0, 0.4]]}, {"site": "Se1", "mean": 0.42, "tensor": [[0.46, 0, 0], [0, 0.46, 0], [0, 0, 0.33]]}, {"site": "Se2", "mean": 0.44, "tensor": [[0.47, 0, 0], [0, 0.47, 0], [0, 0, 0.37]]}], "infrared_active_frequencies_cm-1": [6, 19, 26, 30, 124, 125, 166, 182, 184, 202, 202, 233, 248, 249, 251, 293], "permittivity_that_each_adds": [0.0, 0.0, 0.0, 0.0, 0.0, 0.0, 0.0, 0.0, 0.0, 0.09, 0.37, 0.03, 0.0, 0.01, 0.0, 0.0], "other_optical_frequencies_cm-1": [], "highest_polar_longitudinal_frequency_cm-1": 293}, "ground_state": {"method": "r²SCAN+rVV10", "program": "dft", "energy_above_hull_meV_per_atom": 61, "magnetic_order": "none"}, "notes_on_the_results": {"notes": ["The least direct gap is only 0.43 eV in r²SCAN+rVV10, whose gaps are usually too narrow, so the electronic permittivity and the figures that grow with it may be too large. In our tests r²SCAN's ε∞ was 7% above measurement in GaAs, but 29% in Cu₂O, whose band edge has d states.", "Of the 0.51 that the ions add to the mean permittivity, 0.37 comes from the vibration at 202 cm⁻¹ (kinetic energy 58% W and 42% Te) and 0.09 from that at 202 cm⁻¹ (58% W and 42% Te). The polar vibrations' mean frequency, weighted by what each adds and taken over inverse squares, is 205 cm⁻¹. That leaves out those under 202 cm⁻¹, which together add under 0.01.", "The lowest optical vibration's kinetic energy is 48% W, 26% Te and 25% Se, and the highest one's 54% Se and 46% W.", "The lowest frequency is too near zero to tell whether the crystal would distort, since for such a vibration a real one under 20 cm⁻¹ can't be told from an imaginary one.", "In this method a strain lowers the structure's energy, so it is mechanically unstable, and these values are for it undistorted.", "Spin–orbit coupling may invert the bands, and these values, which leave it out, could then be far off.", "The remaining notes are on the crystal's structure and ground state.", "In r²SCAN+rVV10, a gap as narrow as this crystal's is often half the real one, or less."]}, "run_times": {"this_property": ["r²SCAN+rVV10 finite-difference Γ-point phonons with their ground state (9 atoms, 225 k-points): 4.3 min on 16 vCPUs (Intel Xeon).", "r²SCAN DFPT permittivity and Born charges with their ground state (9 atoms, 225 k-points, further k-points of its own for the field's response): 70 s on 16 vCPUs (AMD EPYC).", "Together these used 87 vCPU-minutes."]}}